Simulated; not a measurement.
{"formula": "Li2AgBi3Se6", "space_group": "C2/m", "property": "effective masses", "method": {"name": "r²SCAN without spin–orbit coupling or phonons, as the bare bands' conductivity masses, averaged over each edge's carriers at 300 K", "program": "The DFT code and BoltzTraP2 26.3.1", "known_error": "Without spin–orbit coupling, masses in compounds of Tl, Pb, Bi, Po or At can be far off, and in our tests on two lead chalcogenides were about four times the measured ones or more."}, "notes": ["A carrier's mass is the harmonic mean over directions.", "The distance to the next band is the least at one k-point, among the states within 0.1 eV of the edge.", "Spin–orbit coupling on its heavy atoms can change the masses markedly.", "Coordinates of k are in the reciprocal axes of the conventional cell.", "The remaining notes are on the crystal's structure and ground state.", "r²SCAN puts Cu's and Ag's filled d levels too high, so such a compound's gap is typically 0.6 to 1.1 eV too narrow, and can close.", "With spin–orbit coupling a gap in r²SCAN is usually too narrow, so it needn't be nearer the real one than the gap without."], "values": {"electron_mass_mₑ": 0.21, "electron_masses_by_direction_mₑ": {"along b": 0.15, "at 24° from [101]": 0.16, "at 17° from [10−1]": 0.8}, "electron_density_of_states_mass_mₑ": 0.26, "effective_density_of_conduction_states_at_300_K_per_cm3": 3.3e+18, "conduction_bottom_at": "zone-boundary point k = (1, 0, −0.5)", "distance_to_the_next_conduction_band_eV": 0.59, "hole_mass_mₑ": 0.43, "hole_masses_by_direction_mₑ": {"along b": 0.26, "along c": 0.34, "normal to the bc plane": 6.7}, "hole_density_of_states_mass_mₑ": 1.6, "effective_density_of_valence_states_at_300_K_per_cm3": 5.3e+19, "valence_top_at": "near k = (0.83, 0.2, −0.5)", "distance_to_the_next_valence_band_eV": 0.24}, "structure": {"cell": {"a": 17.895, "b": 4.133, "c": 8.149, "beta": 102.08}, "sites": [["Li", "4i", 0.3341, 0, 0.6678], ["Ag", "2a", 0, 0, 0], ["Bi", "2c", 0, 0, 0.5], ["Bi", "4i", 0.3326, 0, 0.1662], ["Se", "4i", 0.1673, 0, 0.0952], ["Se", "4i", 0.169, 0, 0.5792], ["Se", "4i", 0.4951, 0, 0.7562]], "relaxed_in": "r²SCAN", "starting_structure": "a calculated one from the Alexandria database"}, "ground_state": {"method": "r²SCAN", "program": "dft", "energy_above_hull_meV_per_atom": 0, "magnetic_order": "none"}, "run_times": {"this_property": ["r²SCAN single point with band energies, 5 runs (12 atoms, 36 k-points): from 10 s (bands at 279 k-points) to 13 s (bands at 320 k-points) on 16 vCPUs, summing to 57 s.", "r²SCAN single point with band energies (12 atoms, 36 k-points, bands at 1 k-point): 12 s on 4 vCPUs (Intel Xeon).", "BoltzTraP2, band interpolation and Boltzmann transport (12 atoms, 3 bands, 556 irreducible k-points): 4 s on 4 vCPUs (Intel Xeon).", "Together these used 16 vCPU-minutes."]}}